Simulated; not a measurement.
{"series": "Permittivity and gap: rutile TiO₂ with n times 1 B for Ti and 1 F for O, in the lowest arrangement found, stress-free", "what_changes": "the share", "about": "These values are gathered from the members' own records, and the series may have further members that aren't given here. A pair of members is compared in the methods that have both. The methods disagree on it if two put it in opposite orders, each by more than any stated margin, and it's otherwise too close to tell if one is within that margin. Signs are counted likewise. A percentage is null where the mean size is within the margin. Agreement between methods doesn't show that they're right.", "quantities": [{"quantity": "1000 over the mean static permittivity", "methods_and_checks": [{"for": ["n = 0"], "about": "DFT in VASP at 0 K, in small ordered cells, from structures that the learned potential PET-MAD proposed. Each functional has its own relaxations. A ferroelectric cell's permittivity is that of one frozen domain. So a dopant or strain that makes it more polar can lower it here, and yet raise it at room temperature, by bringing the Curie point nearer. No such permittivity has a check against measurements. Of the checks against measurements that bear on such cells, r²SCAN+rVV10 passed 1 and missed 2, as the members' records say. Undoped rutile TiO₂ is much too soft here. Its permittivity in r²SCAN+rVV10 is about 270 along a and 440 along c, against a measured 90 and 167 at room temperature, and 115 and 251 at 4 K (Samara and Peercy). So it probably turns polar too readily with strain or dopants. In PBEsol even the stress-free crystal distorts, by its vibration at (½, ½, ¼), which the real one doesn't."}, {"for": ["n = 1 in 16 formula units, Ti₁₅BO₃₁F", "n = 1 in 8 formula units, Ti₇BO₁₅F"], "about": "DFT in VASP at 0 K, in small ordered cells, from structures that the learned potential PET-MAD proposed. Each functional has its own relaxations. A ferroelectric cell's permittivity is that of one frozen domain. So a dopant or strain that makes it more polar can lower it here, and yet raise it at room temperature, by bringing the Curie point nearer. No such permittivity has a check against measurements. Of the checks against measurements that bear on such cells, r²SCAN+rVV10 passed 1 and missed 3, as the members' records say. It missed the check of changes with doping and alloying. A doped cell is one arrangement in one shape of cell, either of which can decide the sign of a change. Undoped rutile TiO₂ is much too soft here. Its permittivity in r²SCAN+rVV10 is about 270 along a and 440 along c, against a measured 90 and 167 at room temperature, and 115 and 251 at 4 K (Samara and Peercy). So it probably turns polar too readily with strain or dopants. In PBEsol even the stress-free crystal distorts, by its vibration at (½, ½, ¼), which the real one doesn't."}], "members": [{"member": "n = 0", "note": "Its own record lists a doubt.", "r²SCAN+rVV10": 3.1, "PBEsol": 2.1, "LDA": 4.1}, {"member": "n = 1 in 16 formula units, Ti₁₅BO₃₁F", "note": "By formal charges, its ions' shifts give a polarisation in µC/cm² of 16.2 in r²SCAN+rVV10, 16 in PBEsol and 16.4 in the LDA. Its own record lists a doubt.", "r²SCAN+rVV10": 7.7, "PBEsol": 5.9, "LDA": 8.9}, {"member": "n = 1 in 8 formula units, Ti₇BO₁₅F", "note": "By formal charges, its ions' shifts give a polarisation in µC/cm² of 28 in r²SCAN+rVV10, 28.2 in PBEsol and 28.6 in the LDA. Its own record lists a doubt.", "r²SCAN+rVV10": 13.2, "PBEsol": 11.1, "LDA": 14.2}], "agreement": {"margin": 0.4, "all methods": {"on_each_member's_sign": {"agree": 3, "disagree": 0}, "on_each_pair's_order": {"agree": 3, "disagree": 0}}, "PBEsol against r²SCAN+rVV10": {"on_each_member's_sign": {"agree": 3, "disagree": 0}, "on_each_pair's_order": {"agree": 3, "disagree": 0}, "mean_difference": -1.63, "mean_absolute_difference_as_percent_of_the_mean_size": 20.4, "mean_absolute_difference_in_changes_between_members_as_percent_of_their_mean_size": 10.9}, "LDA against r²SCAN+rVV10": {"on_each_member's_sign": {"agree": 3, "disagree": 0}, "on_each_pair's_order": {"agree": 3, "disagree": 0}, "mean_difference": 1.07, "mean_absolute_difference_as_percent_of_the_mean_size": 13.3, "mean_absolute_difference_in_changes_between_members_as_percent_of_their_mean_size": 2.0}}}, {"quantity": "the permittivity between fields of ±1 MV/cm along the most polarisable axis", "methods_and_checks": [{"for": ["n = 0"], "about": "DFT in VASP at 0 K, in small ordered cells, from structures that the learned potential PET-MAD proposed. Each functional has its own relaxations. Of the checks against measurements that bear on such cells, r²SCAN+rVV10 passed none and missed 1, as the members' records say."}, {"for": ["n = 1 in 16 formula units, Ti₁₅BO₃₁F", "n = 1 in 8 formula units, Ti₇BO₁₅F"], "about": "DFT in VASP at 0 K, in small ordered cells, from structures that the learned potential PET-MAD proposed. Each functional has its own relaxations. Of the checks against measurements that bear on such cells, r²SCAN+rVV10 passed none and missed 1, as the members' records say. A doped cell is one arrangement in one shape of cell, either of which can decide the sign of a change."}], "members": [{"member": "n = 0", "note": "Its own record lists a doubt.", "r²SCAN+rVV10": 304.0, "PBEsol": 415.0, "LDA": 272.0}, {"member": "n = 1 in 16 formula units, Ti₁₅BO₃₁F", "note": "Its own record lists a doubt.", "r²SCAN+rVV10": 147.0, "PBEsol": 194.0, "LDA": 137.0}, {"member": "n = 1 in 8 formula units, Ti₇BO₁₅F", "note": "Its own record lists a doubt.", "r²SCAN+rVV10": 79.4, "PBEsol": 93.1, "LDA": 73.1}], "agreement": {"margin": 8.2, "all methods": {"on_each_member's_sign": {"agree": 3, "disagree": 0}, "on_each_pair's_order": {"agree": 3, "disagree": 0}}, "PBEsol against r²SCAN+rVV10": {"on_each_member's_sign": {"agree": 3, "disagree": 0}, "on_each_pair's_order": {"agree": 3, "disagree": 0}, "mean_difference": 57.2, "mean_absolute_difference_as_percent_of_the_mean_size": 32.4, "mean_absolute_difference_in_changes_between_members_as_percent_of_their_mean_size": 43.3}, "LDA against r²SCAN+rVV10": {"on_each_member's_sign": {"agree": 3, "disagree": 0}, "on_each_pair's_order": {"agree": 3, "disagree": 0}, "mean_difference": -16.1, "mean_absolute_difference_as_percent_of_the_mean_size": 9.1, "mean_absolute_difference_in_changes_between_members_as_percent_of_their_mean_size": 11.4}}}, {"quantity": "the gap, in eV", "methods_and_checks": [{"for": ["n = 0"], "about": "DFT in VASP at 0 K, in small ordered cells, from structures that the learned potential PET-MAD proposed. Each functional has its own relaxations, but for the hybrids and any G₀W₀, which are on the r²SCAN+rVV10 structures. Of the checks against measurements that bear on such cells, HSE06 passed 1 and missed none, as the members' records say."}, {"for": ["n = 1 in 16 formula units, Ti₁₅BO₃₁F", "n = 1 in 8 formula units, Ti₇BO₁₅F"], "about": "DFT in VASP at 0 K, in small ordered cells, from structures that the learned potential PET-MAD proposed. Each functional has its own relaxations, but for the hybrids and any G₀W₀, which are on the r²SCAN+rVV10 structures. Of the checks against measurements that bear on such cells, HSE06 passed 1 and missed none, as the members' records say. A doped cell is one arrangement in one shape of cell, either of which can decide the sign of a change."}], "members": [{"member": "n = 0", "note": "Its own record lists a doubt.", "r²SCAN+rVV10": 2.21, "PBEsol": 1.87, "LDA": 1.84, "HSE06": 3.4, "dielectric-dependent hybrid": 3.0, "G₀W₀": 3.56}, {"member": "n = 1 in 16 formula units, Ti₁₅BO₃₁F", "note": "Its own record lists a doubt.", "r²SCAN+rVV10": 2.35, "PBEsol": 2.0, "LDA": 1.97, "HSE06": 3.54, "dielectric-dependent hybrid": 3.26}, {"member": "n = 1 in 8 formula units, Ti₇BO₁₅F", "note": "Its own record lists a doubt.", "r²SCAN+rVV10": 2.59, "PBEsol": 2.23, "LDA": 2.2, "HSE06": 3.79, "dielectric-dependent hybrid": 3.63}], "agreement": {"margin": 0.02, "all methods": {"on_each_member's_sign": {"agree": 3, "disagree": 0}, "on_each_pair's_order": {"agree": 3, "disagree": 0}}, "PBEsol against r²SCAN+rVV10": {"on_each_member's_sign": {"agree": 3, "disagree": 0}, "on_each_pair's_order": {"agree": 3, "disagree": 0}, "mean_difference": -0.35, "mean_absolute_difference_as_percent_of_the_mean_size": 14.7, "mean_absolute_difference_in_changes_between_members_as_percent_of_their_mean_size": 5.3}, "LDA against r²SCAN+rVV10": {"on_each_member's_sign": {"agree": 3, "disagree": 0}, "on_each_pair's_order": {"agree": 3, "disagree": 0}, "mean_difference": -0.38, "mean_absolute_difference_as_percent_of_the_mean_size": 15.9, "mean_absolute_difference_in_changes_between_members_as_percent_of_their_mean_size": 5.3}, "HSE06 against r²SCAN+rVV10": {"on_each_member's_sign": {"agree": 3, "disagree": 0}, "on_each_pair's_order": {"agree": 3, "disagree": 0}, "mean_difference": 1.19, "mean_absolute_difference_as_percent_of_the_mean_size": 50.1, "mean_absolute_difference_in_changes_between_members_as_percent_of_their_mean_size": 2.6}, "dielectric-dependent hybrid against r²SCAN+rVV10": {"on_each_member's_sign": {"agree": 3, "disagree": 0}, "on_each_pair's_order": {"agree": 3, "disagree": 0}, "mean_difference": 0.913, "mean_absolute_difference_as_percent_of_the_mean_size": 38.3, "mean_absolute_difference_in_changes_between_members_as_percent_of_their_mean_size": 65.8}}}]}